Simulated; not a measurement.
{"material": "amorphous Hf₆₆Si₂₉Al₅ oxide", "family": "optical oxide films and glasses", "design": {"base": "Hf", "second": "Si", "second_percent": 29, "third": "Al", "third_percent": 5, "fourth": null, "fourth_percent": 0}, "nominal_atomic_percent": {"Al": 1.68, "Hf": 22.18, "O": 66.39, "Si": 9.75}, "method": "One cell of this glass, which learned potentials quenched from the melt and DFT then relaxed. One cell's values scatter about the glass's. Springs kept the hot anions from pairing. So fast a quench leaves more disorder than a real glass has, and the composition may really crystallise or unmix. VASP then calculated the cells in r²SCAN+rVV10 at one k-point, without spin. A cell counts as relaxed if no force is over 0.15 eV/Å. A learned potential proposes how the ions follow a strain or a field, and directions in which it slides are pinned. That can leave one cell's modulus a fifth too high. The moduli are Voigt's averages, an upper bound. Neighbours are counted within 1.32 times the cation's usual distance to its three nearest anions, and their means are over the cations. The mean bond length averages each kind of bond's median. The formation energy is from the elements' crystals and molecules, whose runs had their own cutoff and k-meshes, with no correction. The electrons' responses are plain r²SCAN's. The spectrum is of independent electrons on a finer mesh, with the empty bands raised by HSE06's shift. Tauc's line is fitted where α is 30,000 to 200,000 per cm, and no gap is given where it ends well below the cells' lowest transitions. The index is at 633 nm, from ε∞ in a finite field, with that spectrum's dispersion.", "check_against_measurements": {"summary": "Against measurements on dense films and bulk glasses of oxides and oxynitrides, this method's mean error, and its root-mean-square error in a change, were: density 1% low and 5% (45 cases); Young's modulus 18% low and 21% (29 cases); index 1% high and 3% (34 cases); dielectric constant κ 3% low and 37% (76 cases); Tauc gap 13% low and 23% (31 cases, and 1 with no value). Over amorphous materials of all sorts, they were 1% high and 2% for 50 bond lengths, and 1% high and 13% for 53 coordination numbers. No formation energy or thermal conductivity was compared.", "properties": {"density": {"bar": "met", "least_change_taken_as_resolved": "12%"}, "Young's modulus": {"bar": "missed, with an error in a change of 21% (23% among films), against a bar of 11% and 64% for predicting no change", "least_change_taken_as_resolved": "26%"}, "refractive index": {"bar": "missed, with an error in a change of 4.1% among films, against a bar of 3.5% and 19% for predicting no change", "least_change_taken_as_resolved": "7%"}, "dielectric constant κ": {"bar": "missed, with an error in a change of 37% (45% among films), against a bar of 15% and 90% for predicting no change", "least_change_taken_as_resolved": "57%"}, "Tauc gap": {"bar": "missed, with an error in a change of 23%, against a bar of 9% and 39% for predicting no change", "least_change_taken_as_resolved": "26%"}, "mean bond length": {"bar": "missed, with an error in a change of 2.7% among films, against a bar of 2% and 22% for predicting no change", "least_change_taken_as_resolved": "4%"}, "mean coordination number": {"bar": "missed, with an error in a change of 13% (15% among films), against a bar of 10% and 69% for predicting no change", "least_change_taken_as_resolved": "17%"}}}, "atoms_in_the_cell": {"Al": 2, "Hf": 22, "O": 67, "Si": 10}, "density_g_per_cm3": 7.272, "youngs_modulus_gpa": 144.853, "mean_coordination": 5.618, "mean_bond_length_angstrom": 1.996, "formation_energy_ev_per_atom": -3.465, "static_dielectric_constant": 13.453, "refractive_index": 1.933, "tauc_gap_ev": 5.78, "bulk_modulus_gpa": 117.978, "shear_modulus_gpa": 55.912, "electronic_dielectric_constant": 3.645, "hse06_gap_between_levels_at_gamma_ev": 5.693, "failures": [], "structure_from_the_learned_potential": {"cubic_cell_side_angstrom": 10.705, "positions_angstrom": {"Al": [[0.621, 4.894, 4.325], [5.318, 1.331, 3.222]], "Hf": [[0.531, 5.011, 0.985], [7.639, 8.376, 7.175], [0.127, 8.903, 8.351], [5.627, 0.336, 6.828], [2.197, 7.369, 3.106], [0.35, 3.604, 8.677], [5.42, 8.758, 2.086], [7.7, 9.439, 3.96], [2.113, 8.806, 0.237], [8.862, 6.368, 9.776], [9.829, 1.534, 0.357], [3.754, 3.259, 8.805], [0.258, 10.029, 2.583], [2.14, 10.064, 5.616], [2.322, 1.809, 1.479], [6.067, 5.966, 4.449], [5.279, 8.381, 9.588], [8.393, 4.36, 2.687], [8.135, 9.37, 0.185], [10.093, 1.815, 4.318], [2.755, 0.295, 8.575], [8.627, 5.275, 6.454]], "O": [[3.28, 3.947, 6.414], [3.657, 1.551, 2.811], [8.077, 4.768, 8.486], [5.962, 10.389, 3.17], [7.334, 7.86, 9.417], [3.867, 6.006, 2.788], [4.04, 6.862, 9.217], [1.065, 3.176, 5.121], [9.702, 8.18, 10.122], [4.582, 4.69, 0.623], [2.316, 4.743, 9.1], [2.312, 3.905, 1.742], [8.043, 2.61, 3.938], [2.158, 5.717, 4.745], [9.746, 1.823, 8.863], [5.319, 4.413, 8.422], [1.544, 7.572, 9.241], [5.746, 3.94, 4.235], [3.034, 1.946, 10.226], [8.886, 8.36, 5.358], [4.442, 1.57, 8.034], [9.09, 10.018, 7.975], [4.574, 6.159, 5.691], [0.439, 3.079, 0.065], [10.234, 4.213, 7.093], [0.654, 8.373, 6.422], [0.885, 8.263, 1.669], [3.724, 10.052, 6.996], [7.857, 8.728, 1.99], [1.116, 10.12, 9.718], [2.892, 8.684, 4.414], [10.197, 3.802, 3.396], [1.886, 2.459, 7.767], [6.024, 9.619, 0.333], [6.864, 9.76, 5.76], [2.927, 1.321, 5.628], [10.314, 6.103, 5.315], [9.835, 10.32, 0.885], [6.011, 9.371, 8.012], [9.271, 7.102, 7.78], [2.28, 6.185, 0.723], [8.07, 5.379, 4.392], [5.562, 7.194, 0.709], [7.846, 0.745, 10.68], [9.252, 5.494, 1.152], [6.204, 7.82, 3.695], [7.305, 1.148, 7.621], [6.613, 5.381, 2.294], [0.231, 1.571, 2.165], [8.421, 2.839, 1.102], [0.863, 0.313, 4.33], [6.051, 2.005, 1.762], [6.526, 2.823, 9.941], [9.566, 1.39, 6.201], [0.77, 5.849, 2.804], [6.933, 5.317, 10.427], [9.143, 0.057, 3.557], [0.308, 8.331, 3.923], [3.493, 8.491, 1.76], [5.875, 1.568, 5.029], [10.612, 5.358, 9.699], [2.428, 6.362, 7.177], [1.909, 10.554, 1.412], [1.192, 10.498, 7.389], [7.022, 6.666, 6.367], [7.409, 3.631, 6.292], [3.669, 9.64, 9.756]], "Si": [[7.049, 2.047, 0.56], [6.789, 2.966, 4.976], [2.267, 2.671, 6.095], [8.909, 0.972, 7.625], [5.881, 5.652, 0.913], [3.156, 5.571, 5.989], [6.708, 4.243, 9.169], [3.31, 5.176, 1.531], [10.399, 7.736, 5.281], [2.578, 6.378, 8.774]]}}, "structure_relaxed_by_dft": {"cubic_cell_side_angstrom": 10.679, "positions_angstrom": {"Al": [[0.63, 4.875, 4.304], [5.299, 1.339, 3.22]], "Hf": [[0.517, 4.98, 1.006], [7.617, 8.356, 7.168], [0.12, 8.884, 8.331], [5.605, 0.339, 6.813], [2.203, 7.349, 3.093], [0.363, 3.595, 8.665], [5.406, 8.745, 2.084], [7.679, 9.409, 3.957], [2.105, 8.786, 0.231], [8.839, 6.347, 9.781], [9.803, 1.522, 0.348], [3.78, 3.253, 8.817], [0.253, 9.988, 2.577], [2.134, 10.03, 5.608], [2.297, 1.798, 1.475], [6.06, 5.961, 4.457], [5.258, 8.373, 9.561], [8.356, 4.353, 2.682], [8.111, 9.348, 0.177], [10.081, 1.807, 4.283], [2.736, 0.306, 8.557], [8.631, 5.276, 6.444]], "O": [[3.286, 3.938, 6.393], [3.639, 1.539, 2.805], [8.086, 4.755, 8.471], [5.957, 10.375, 3.168], [7.313, 7.833, 9.389], [3.884, 5.986, 2.774], [4.012, 6.851, 9.213], [1.063, 3.166, 5.097], [9.677, 8.159, 10.099], [4.564, 4.66, 0.599], [2.311, 4.717, 9.088], [2.301, 3.885, 1.773], [8.036, 2.604, 3.929], [2.165, 5.701, 4.716], [9.718, 1.82, 8.84], [5.313, 4.434, 8.367], [1.523, 7.55, 9.215], [5.744, 3.934, 4.221], [3.016, 1.924, 10.209], [8.868, 8.334, 5.351], [4.435, 1.57, 8.025], [9.054, 9.996, 7.96], [4.565, 6.174, 5.691], [0.461, 3.046, 0.077], [10.232, 4.195, 7.072], [0.664, 8.356, 6.408], [0.877, 8.229, 1.658], [3.706, 10.023, 6.983], [7.827, 8.695, 1.981], [1.093, 10.109, 9.698], [2.9, 8.663, 4.395], [10.189, 3.802, 3.332], [1.892, 2.453, 7.751], [6.003, 9.607, 0.332], [6.851, 9.739, 5.754], [2.93, 1.311, 5.611], [10.306, 6.081, 5.301], [9.798, 10.29, 0.884], [5.995, 9.363, 7.996], [9.257, 7.079, 7.758], [2.27, 6.152, 0.721], [8.067, 5.37, 4.388], [5.55, 7.184, 0.701], [7.816, 0.746, 10.643], [9.217, 5.5, 1.152], [6.193, 7.804, 3.69], [7.279, 1.165, 7.604], [6.591, 5.369, 2.286], [0.215, 1.561, 2.168], [8.395, 2.851, 1.073], [0.864, 0.303, 4.316], [6.035, 2.014, 1.762], [6.47, 2.826, 9.904], [9.544, 1.375, 6.173], [0.764, 5.852, 2.796], [6.915, 5.3, 10.396], [9.121, 0.044, 3.543], [0.318, 8.306, 3.913], [3.483, 8.461, 1.745], [5.862, 1.567, 5.022], [10.59, 5.335, 9.69], [2.405, 6.328, 7.164], [1.894, 10.52, 1.405], [1.171, 10.486, 7.369], [7.005, 6.644, 6.355], [7.402, 3.633, 6.286], [3.653, 9.62, 9.736]], "Si": [[7.021, 2.048, 0.545], [6.782, 2.958, 4.975], [2.27, 2.665, 6.082], [8.885, 0.976, 7.6], [5.856, 5.639, 0.903], [3.153, 5.558, 5.972], [6.698, 4.241, 9.122], [3.301, 5.146, 1.532], [10.382, 7.714, 5.27], [2.556, 6.353, 8.761]]}}, "run_times": ["melt and quench on the learned potential PET-MAD-S 1.6 (with VASP's single points, to correct its pressure), 6 runs (98 to 101 atoms): 3,438 to 6,600 s each on 4 vCPUs (AMD EPYC, Intel Xeon).", "r²SCAN+rVV10 relaxation in VASP, 6 runs (98 to 101 atoms): 397 to 905 s each on 16 vCPUs (AMD EPYC, Intel Xeon).", "r²SCAN response to a field in VASP, 4 runs (98 to 101 atoms): 733 to 1,504 s each on 16 vCPUs (AMD EPYC, Intel Xeon).", "r²SCAN+rVV10 force constants in VASP, 4 runs (98 to 101 atoms): 495 to 974 s each on 16 vCPUs (AMD EPYC, Intel Xeon).", "r²SCAN+rVV10 elastic constants in VASP, 5 runs (99 to 101 atoms): 949 to 1,367 s each on 16 vCPUs (AMD EPYC, Intel Xeon).", "HSE06 levels in VASP, 4 runs (98 to 101 atoms): 151 to 201 s each on 16 vCPUs (AMD EPYC).", "r²SCAN optical spectrum in VASP, 4 runs (98 to 101 atoms): 595 to 964 s each on 16 vCPUs (AMD EPYC).", "r²SCAN+rVV10 elastic constants in VASP, with no result: 1,303 s on 16 vCPUs (AMD EPYC)."]}